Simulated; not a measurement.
{"formula": "Nb2V3Mn", "space_group": "P6_3/mmc", "property": "orbital make-up of the electronic states", "method": {"name": "r²SCAN, with Löwdin's projections of the states", "program": "our DFT code", "known_error": "In our tests on 61 crystals, our DFT code and VASP agreed within 0.05 eV on a centre and 1 point on a share nine times in ten, but another choice of orbitals often changes a share by 10 to 60% of itself, and typically moves a centre by 0.1 eV, or by 0.3 for an early metal's d and 0.7 for a metal's p."}, "notes": ["Our DFT code projects the states on free atoms' orbitals, made orthogonal by Löwdin's method, and our own script averages over energy, so counts and shares are approximate.", "A shell's centre is the mean energy of the middle 80% of its filled states, over all its element's atoms, and its marks are the means around their 10% and 90% points. Its count includes its share of the bonds, so a formally empty shell has one too.", "Energies are from the Fermi level, and states are counted down to −12 eV, or −17 for Nb 4d and V 3d. A shell may have gaps between its marks, so its centre is a mean and needn't be a level. Weight in a distant band can pull a mark far out, and the centre too.", "Densities of states are of both spins, and are converged to about 5%, except beside narrow peaks and in dips. Those at the Fermi level are averaged over about 0.1 eV, so beside a steep edge they take in its tail.", "The rest of the states lies in shells that aren't named, such as most elements' outer s, or in no orbital, as between the atoms. Most metals' empty p shells aren't projected on, so their neighbours' counts and shares take in part of that weight.", "The remaining notes are on the crystal's structure and ground state.", "r²SCAN can give a metal moments that are too large, or that the real one lacks, and can choose the wrong order."], "caution": "The crystal's structure or ground state is in some doubt; see the notes after the results.", "values": {"filled_shells": {"Nb 4d": {"electrons_per_atom": 4.3, "centre_eV": -1.96, "lower_mark_eV": -3.7, "upper_mark_eV": -0.8}, "V 3d": {"electrons_per_atom": 3.9, "centre_eV": -1.71, "lower_mark_eV": -3.4, "upper_mark_eV": -0.5}, "Mn 3d": {"electrons_per_atom": 5.9, "centre_eV": -2.07, "lower_mark_eV": -3.4, "upper_mark_eV": -0.9}}, "states_at_the_fermi_level_per_eV_per_atom": 0.51, "mean_states_per_eV_per_atom_in_ranges_from_the_fermi_level": {"−1.5 to 0 eV": 1.32, "−0.3 to 0 eV": 0.6, "0 to 0.3 eV": 0.72, "0 to 1.5 eV": 1.1}, "shares_at_the_fermi_level_percent": {"V 3d": 50, "Nb 4d": 22, "Mn 3d": 14, "the rest": 13}, "states_at_the_fermi_level_per_eV_per_atom_of_its_element": {"Nb 4d": 0.34, "V 3d": 0.51, "Mn 3d": 0.43}}, "structure": {"cell": {"a": 5.077, "c": 7.909}, "sites": [["Nb", "4f", "1/3", "2/3", 0.0591], ["V", "6h", 0.833, 0.666, 0.25], ["Mn", "2a", 0, 0, 0]], "relaxed_in": "r²SCAN", "starting_structure": "a calculated one from the Open Quantum Materials Database"}, "ground_state": {"method": "r²SCAN", "program": "our DFT code", "energy_above_hull_meV_per_atom": 16, "magnetic_order": "antiferromagnetic"}, "notes_on_the_results": {"notes": ["Within 1.5 eV of the Fermi level the density of states, per eV and atom and averaged over about 0.1 eV, is highest (2.13) at the lower end of that range. Within 1.5 eV of the Fermi level it is lowest (0.51) at the Fermi level.", "The remaining notes are on the crystal's structure and ground state.", "Another structure of this formula, one built by analogy with a form of Ta₂V₃Mn, in space group R-3m, lies 16 meV per atom below the crystal.", "In its magnetic order, a distortion strains the crystal by up to 0.2%, which is averaged out in the structure that is given."]}, "run_times": {"this_property": ["Our DFT code, r²SCAN single point with density of states (24 atoms, 140 k-points, 936-point k-mesh for the density of states, spin-polarised): 2.4 min on 16 vCPUs (AMD EPYC)."]}}